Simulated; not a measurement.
{"formula": "KLiNpBr5", "space_group": "C2/c", "property": "magnetic ground state among collinear orders", "method": {"name": "r²SCAN+U (U = 1 eV on Np)", "program": "dft", "known_error": "Our tests don't give its error for the magnetic order of a compound of Np or Pu, and it can choose the wrong order, or give one to a crystal that really has none."}, "notes": ["The moments are spins alone, and a site's is that within a sphere whose radius is about 0.4 of its atom's shortest bond.", "The values with spin–orbit coupling rest on a further run, with no atom moved and the spins started along c. All the others leave it out. A small change in an actinide's spin doesn't show that the coupling matters little.", "The moments on neptunium are the spins alone, without the orbital moment, which opposes the spin and is usually as large or larger. The real moments on neptunium, and their order, may be quite different, or they may vanish.", "With spin–orbit coupling a gap in r²SCAN+U is usually too narrow, so it needn't be nearer the real one than the gap without."], "caution": "Some of these results are doubtful; see the notes after them.", "structure": {"cell": {"a": 9.323, "b": 12.702, "c": 10.521, "beta": 113.07}, "sites": [["K", "4e", 0, 0.3613, 0.25], ["Li", "4e", 0, 0.689, 0.25], ["Np", "4a", 0, 0, 0], ["Br", "4e", 0, 0.0996, 0.25], ["Br", "8f", 0.1287, 0.1999, 0.6262], ["Br", "8f", 0.1821, 0.4326, 0.9402]], "relaxed_in": "r²SCAN+U (U = 1 eV on Np)", "starting_structure": "a calculated one from the Alexandria database"}, "values": {"magnetic_order": "ferromagnetic", "kind_of_order_is_decided_in_this_method": false, "net_moment_μB_per_formula_unit": 4.0, "magnetisation_T": 0.16, "site_moments_μB": {"Np": 3.78}, "with_spin_orbit": {"sizes_of_spin_moments_μB": {"Np": 3.65}, "net_spin_moment_μB_per_formula_unit": 3.88}, "without_it_on_the_same_k_points": {"sizes_of_spin_moments_μB": {"Np": 3.78}, "net_spin_moment_μB_per_formula_unit": 4.0}, "list_of_orders": [{"order": "spins opposed in none of the Np–Np pairs at 5.26 Å and all at 7.88 Å", "energy_meV_per_magnetic_atom": 0.0}, {"order": "spins opposed in none of the Np–Np pairs at 5.26 Å and half at 7.88 Å", "energy_meV_per_magnetic_atom": 0.0}, {"order": "parallel spins", "energy_meV_per_magnetic_atom": 0}, {"order": "spins opposed in half of the Np–Np pairs at 5.26 Å and none at 7.88 Å", "energy_meV_per_magnetic_atom": 0.3}, {"order": "spins opposed in all of the Np–Np pairs at 5.26 Å and none at 7.88 Å", "energy_meV_per_magnetic_atom": 0.7}]}, "ground_state": {"method": "r²SCAN+U", "program": "dft", "energy_above_hull_meV_per_atom": 45}, "notes_on_the_results": {"notes": ["By their coarse meshes of k-points, the list's energies can be several meV off.", "The lowest orders that were compared lie within 1 meV per magnetic atom of each other, so in this method the crystal would order only below about 10 K, if at all, unless other pairs of spins couple more strongly.", "The magnetic order is undecided, since the lowest states are too close to rank with confidence. One of them has opposed spins and no net moment, and the values are for another.", "This is the lowest state found from seven collinear starts. The list's distances and energies, per Np, are from rougher runs with fewer k-points, on the structure relaxed from parallel spins. With the full k-points, and relaxed only where that promised a gain, the best other state lies within 0.1 meV per Np of it. In the rougher runs, an opposed order at +0.8 meV per Np has a gap in r²SCAN+U that is 0.17 eV wider than parallel spins'. The list leaves out further states, from +0.4 up.", "The electrons with a U may settle in several states, and this is the lowest that a search found in this cell."]}}